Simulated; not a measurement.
{"series": "recombinative desorption, as the crystal changes (reaction: H* + H* → H₂(g); face: (001)-2×1; cover of the other sites: H; site: neighbouring atoms of two dimers in one row; strain: strained by +1.5% in its plane)", "what_changes": "the crystal", "about": "These values are gathered from the members' own records, and the series may have further members that aren't given here. A pair of members is compared in the methods that have both. The methods disagree on it if two put it in opposite orders, each by more than any stated margin, and it's otherwise too close to tell if one is within that margin. Signs are counted likewise. A percentage is null where the mean size is within the margin. Agreement between methods doesn't show that they're right.", "quantities": [{"quantity": "the barrier from the lowest earlier minimum on the surface to the saddle, in eV", "methods_and_checks": [{"for": ["Ge, at neighbouring atoms of two dimers in one row (Ge–H and Ge–H)"], "about": "Plane-wave PAW DFT on slabs in the DFT code, with no zero-point terms. A learned potential proposed the structures, r²SCAN+rVV10 converged them, and any other method is a single point on those. This sort of step missed our check against measurements. Against 6 measured barriers to the desorption of H₂ from Si, Ge and diamond, and of HCl and HBr from Ge, with zero-point terms added and the lowest of our mechanisms for each, r²SCAN+rVV10 was off by 0.33 eV on average (15% of their mean size), and too high in 4. On the same structures the error was 0.34 eV (15%) in HSE06-D3(BJ), 0.43 eV (19%) in rev-vdW-DF2, 0.49 eV (21%) in RPBE. Of 8 differences over 0.3 eV between those cases, r²SCAN+rVV10 had the right sign in 8, and was off by 0.63 eV (39%) on average. Most of the references rest on desorption peaks with an assumed prefactor, and are uncertain by about 15%. The largest misses, on diamond, are each for one mechanism. RPBE has no dispersion term, so can put a state that dispersion binds, as it does a large adsorbed molecule, far too high. The methods' agreement is therefore also counted without it. A value “on a cluster” is a hybrid's on the slab, corrected to the named method on a cluster that is cut from it, and so isn't independent of that hybrid's."}, {"for": ["Si, at neighbouring atoms of two dimers in one row (Si–H and Si–H)"], "about": "Plane-wave PAW DFT on slabs in the DFT code, with no zero-point terms. A learned potential proposed the structures, r²SCAN+rVV10 converged them, and any other method is a single point on those. This sort of step missed our check against measurements. Against 6 measured barriers to the desorption of H₂ from Si, Ge and diamond, and of HCl and HBr from Ge, with zero-point terms added and the lowest of our mechanisms for each, r²SCAN+rVV10 was off by 0.33 eV on average (15% of their mean size), and too high in 4. On the same structures the error was 0.34 eV (15%) in HSE06-D3(BJ), 0.43 eV (19%) in rev-vdW-DF2, 0.49 eV (21%) in RPBE. Of 8 differences over 0.3 eV between those cases, r²SCAN+rVV10 had the right sign in 8, and was off by 0.63 eV (39%) on average. Most of the references rest on desorption peaks with an assumed prefactor, and are uncertain by about 15%. The largest misses, on diamond, are each for one mechanism. RPBE has no dispersion term, so can put a state that dispersion binds, as it does a large adsorbed molecule, far too high. The methods' agreement is therefore also counted without it."}], "members": [{"member": "Ge, at neighbouring atoms of two dimers in one row (Ge–H and Ge–H)", "r²SCAN+rVV10": 1.69, "HSE06-D3(BJ)": 1.76, "rev-vdW-DF2": 1.38, "RPBE": 1.44, "ωB97M-V on a cluster": 2.24}, {"member": "Si, at neighbouring atoms of two dimers in one row (Si–H and Si–H)", "r²SCAN+rVV10": 2.34, "HSE06-D3(BJ)": 2.32, "rev-vdW-DF2": 2.09, "RPBE": 2.13, "ωB97M-V": 2.86}], "agreement": {"margin": 0.03, "all methods but RPBE and ωB97M-V on a cluster": {"on_each_member's_sign": {"agree": 2, "disagree": 0}, "on_each_pair's_order": {"agree": 1, "disagree": 0}}, "all methods": {"on_each_member's_sign": {"agree": 2, "disagree": 0}, "on_each_pair's_order": {"agree": 1, "disagree": 0}}, "HSE06-D3(BJ) against r²SCAN+rVV10": {"on_each_member's_sign": {"agree": 2, "disagree": 0}, "on_each_pair's_order": {"agree": 1, "disagree": 0}, "mean_difference": 0.025, "mean_absolute_difference_as_percent_of_the_mean_size": 2.2, "mean_absolute_difference_in_changes_between_members_as_percent_of_their_mean_size": 13.8}, "rev-vdW-DF2 against r²SCAN+rVV10": {"on_each_member's_sign": {"agree": 2, "disagree": 0}, "on_each_pair's_order": {"agree": 1, "disagree": 0}, "mean_difference": -0.28, "mean_absolute_difference_as_percent_of_the_mean_size": 13.9, "mean_absolute_difference_in_changes_between_members_as_percent_of_their_mean_size": 9.2}, "RPBE against r²SCAN+rVV10": {"on_each_member's_sign": {"agree": 2, "disagree": 0}, "on_each_pair's_order": {"agree": 1, "disagree": 0}, "mean_difference": -0.23, "mean_absolute_difference_as_percent_of_the_mean_size": 11.4, "mean_absolute_difference_in_changes_between_members_as_percent_of_their_mean_size": 6.2}}}, {"quantity": "the largest rise on the whole way from the reactants to the products, any desorption included, in eV", "methods_and_checks": [{"for": ["Ge, at neighbouring atoms of two dimers in one row (Ge–H and Ge–H)"], "about": "Plane-wave PAW DFT on slabs in the DFT code, with no zero-point terms. A learned potential proposed the structures, r²SCAN+rVV10 converged them, and any other method is a single point on those. This sort of step missed our check against measurements. Against 6 measured barriers to the desorption of H₂ from Si, Ge and diamond, and of HCl and HBr from Ge, with zero-point terms added and the lowest of our mechanisms for each, r²SCAN+rVV10 was off by 0.33 eV on average (15% of their mean size), and too high in 4. On the same structures the error was 0.34 eV (15%) in HSE06-D3(BJ), 0.43 eV (19%) in rev-vdW-DF2, 0.49 eV (21%) in RPBE. Of 8 differences over 0.3 eV between those cases, r²SCAN+rVV10 had the right sign in 8, and was off by 0.63 eV (39%) on average. Most of the references rest on desorption peaks with an assumed prefactor, and are uncertain by about 15%. The largest misses, on diamond, are each for one mechanism. RPBE has no dispersion term, so can put a state that dispersion binds, as it does a large adsorbed molecule, far too high. The methods' agreement is therefore also counted without it. A value “on a cluster” is a hybrid's on the slab, corrected to the named method on a cluster that is cut from it, and so isn't independent of that hybrid's."}, {"for": ["Si, at neighbouring atoms of two dimers in one row (Si–H and Si–H)"], "about": "Plane-wave PAW DFT on slabs in the DFT code, with no zero-point terms. A learned potential proposed the structures, r²SCAN+rVV10 converged them, and any other method is a single point on those. This sort of step missed our check against measurements. Against 6 measured barriers to the desorption of H₂ from Si, Ge and diamond, and of HCl and HBr from Ge, with zero-point terms added and the lowest of our mechanisms for each, r²SCAN+rVV10 was off by 0.33 eV on average (15% of their mean size), and too high in 4. On the same structures the error was 0.34 eV (15%) in HSE06-D3(BJ), 0.43 eV (19%) in rev-vdW-DF2, 0.49 eV (21%) in RPBE. Of 8 differences over 0.3 eV between those cases, r²SCAN+rVV10 had the right sign in 8, and was off by 0.63 eV (39%) on average. Most of the references rest on desorption peaks with an assumed prefactor, and are uncertain by about 15%. The largest misses, on diamond, are each for one mechanism. RPBE has no dispersion term, so can put a state that dispersion binds, as it does a large adsorbed molecule, far too high. The methods' agreement is therefore also counted without it."}], "members": [{"member": "Ge, at neighbouring atoms of two dimers in one row (Ge–H and Ge–H)", "r²SCAN+rVV10": 1.69, "HSE06-D3(BJ)": 1.76, "rev-vdW-DF2": 1.38, "RPBE": 1.44, "ωB97M-V on a cluster": 2.24}, {"member": "Si, at neighbouring atoms of two dimers in one row (Si–H and Si–H)", "r²SCAN+rVV10": 2.34, "HSE06-D3(BJ)": 2.32, "rev-vdW-DF2": 2.22, "RPBE": 2.13, "ωB97M-V": 2.86}], "agreement": {"margin": 0.03, "all methods but RPBE and ωB97M-V on a cluster": {"on_each_member's_sign": {"agree": 2, "disagree": 0}, "on_each_pair's_order": {"agree": 1, "disagree": 0}}, "all methods": {"on_each_member's_sign": {"agree": 2, "disagree": 0}, "on_each_pair's_order": {"agree": 1, "disagree": 0}}, "HSE06-D3(BJ) against r²SCAN+rVV10": {"on_each_member's_sign": {"agree": 2, "disagree": 0}, "on_each_pair's_order": {"agree": 1, "disagree": 0}, "mean_difference": 0.025, "mean_absolute_difference_as_percent_of_the_mean_size": 2.2, "mean_absolute_difference_in_changes_between_members_as_percent_of_their_mean_size": 13.8}, "rev-vdW-DF2 against r²SCAN+rVV10": {"on_each_member's_sign": {"agree": 2, "disagree": 0}, "on_each_pair's_order": {"agree": 1, "disagree": 0}, "mean_difference": -0.215, "mean_absolute_difference_as_percent_of_the_mean_size": 10.7, "mean_absolute_difference_in_changes_between_members_as_percent_of_their_mean_size": 29.2}, "RPBE against r²SCAN+rVV10": {"on_each_member's_sign": {"agree": 2, "disagree": 0}, "on_each_pair's_order": {"agree": 1, "disagree": 0}, "mean_difference": -0.23, "mean_absolute_difference_as_percent_of_the_mean_size": 11.4, "mean_absolute_difference_in_changes_between_members_as_percent_of_their_mean_size": 6.2}}}, {"quantity": "the reaction energy, in eV", "methods_and_checks": [{"for": ["Ge, at neighbouring atoms of two dimers in one row (Ge–H and Ge–H)"], "about": "Plane-wave PAW DFT on slabs in the DFT code, with no zero-point terms. A learned potential proposed the structures, r²SCAN+rVV10 converged them, and any other method is a single point on those. This sort of step missed our check against measurements. Against 6 measured barriers to the desorption of H₂ from Si, Ge and diamond, and of HCl and HBr from Ge, with zero-point terms added and the lowest of our mechanisms for each, r²SCAN+rVV10 was off by 0.33 eV on average (15% of their mean size), and too high in 4. On the same structures the error was 0.34 eV (15%) in HSE06-D3(BJ), 0.43 eV (19%) in rev-vdW-DF2, 0.49 eV (21%) in RPBE. Of 8 differences over 0.3 eV between those cases, r²SCAN+rVV10 had the right sign in 8, and was off by 0.63 eV (39%) on average. Most of the references rest on desorption peaks with an assumed prefactor, and are uncertain by about 15%. The largest misses, on diamond, are each for one mechanism. RPBE has no dispersion term, so can put a state that dispersion binds, as it does a large adsorbed molecule, far too high. The methods' agreement is therefore also counted without it. A value “on a cluster” is a hybrid's on the slab, corrected to the named method on a cluster that is cut from it, and so isn't independent of that hybrid's."}, {"for": ["Si, at neighbouring atoms of two dimers in one row (Si–H and Si–H)"], "about": "Plane-wave PAW DFT on slabs in the DFT code, with no zero-point terms. A learned potential proposed the structures, r²SCAN+rVV10 converged them, and any other method is a single point on those. This sort of step missed our check against measurements. Against 6 measured barriers to the desorption of H₂ from Si, Ge and diamond, and of HCl and HBr from Ge, with zero-point terms added and the lowest of our mechanisms for each, r²SCAN+rVV10 was off by 0.33 eV on average (15% of their mean size), and too high in 4. On the same structures the error was 0.34 eV (15%) in HSE06-D3(BJ), 0.43 eV (19%) in rev-vdW-DF2, 0.49 eV (21%) in RPBE. Of 8 differences over 0.3 eV between those cases, r²SCAN+rVV10 had the right sign in 8, and was off by 0.63 eV (39%) on average. Most of the references rest on desorption peaks with an assumed prefactor, and are uncertain by about 15%. The largest misses, on diamond, are each for one mechanism. RPBE has no dispersion term, so can put a state that dispersion binds, as it does a large adsorbed molecule, far too high. The methods' agreement is therefore also counted without it."}], "members": [{"member": "Ge, at neighbouring atoms of two dimers in one row (Ge–H and Ge–H)", "r²SCAN+rVV10": 1.63, "HSE06-D3(BJ)": 1.68, "rev-vdW-DF2": 1.37, "RPBE": 1.26}, {"member": "Si, at neighbouring atoms of two dimers in one row (Si–H and Si–H)", "r²SCAN+rVV10": 2.29, "HSE06-D3(BJ)": 2.31, "rev-vdW-DF2": 2.22, "RPBE": 2.07, "ωB97M-V": 2.69}], "agreement": {"margin": 0.03, "all methods but RPBE": {"on_each_member's_sign": {"agree": 2, "disagree": 0}, "on_each_pair's_order": {"agree": 1, "disagree": 0}}, "all methods": {"on_each_member's_sign": {"agree": 2, "disagree": 0}, "on_each_pair's_order": {"agree": 1, "disagree": 0}}, "HSE06-D3(BJ) against r²SCAN+rVV10": {"on_each_member's_sign": {"agree": 2, "disagree": 0}, "on_each_pair's_order": {"agree": 1, "disagree": 0}, "mean_difference": 0.035, "mean_absolute_difference_as_percent_of_the_mean_size": 1.8, "mean_absolute_difference_in_changes_between_members_as_percent_of_their_mean_size": 4.5}, "rev-vdW-DF2 against r²SCAN+rVV10": {"on_each_member's_sign": {"agree": 2, "disagree": 0}, "on_each_pair's_order": {"agree": 1, "disagree": 0}, "mean_difference": -0.165, "mean_absolute_difference_as_percent_of_the_mean_size": 8.4, "mean_absolute_difference_in_changes_between_members_as_percent_of_their_mean_size": 28.8}, "RPBE against r²SCAN+rVV10": {"on_each_member's_sign": {"agree": 2, "disagree": 0}, "on_each_pair's_order": {"agree": 1, "disagree": 0}, "mean_difference": -0.295, "mean_absolute_difference_as_percent_of_the_mean_size": 15.1, "mean_absolute_difference_in_changes_between_members_as_percent_of_their_mean_size": 22.7}}}]}